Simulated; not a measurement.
{"formula": "V3CrGa2C2", "space_group": "P3m1", "property": "plasma frequency and Fermi velocity", "method": {"name": "r²SCAN", "program": "The DFT code and BoltzTraP2 26.3.1", "known_error": "In our tests on 28 metals, its plasma frequencies missed the measured ones by 13% in the median and were mostly too high, most of all in the magnets Fe and FeSn, at 1.7 and 2.6 times the measured."}, "notes": ["BoltzTraP2 interpolated the bands from 2224 irreducible k-points. The sums over the Fermi surface are at 300 K, without spin–orbit coupling, averaged over magnetic domains. The plasma frequency is Drude's, unscreened. All electrons are taken to have one mean free path λ, which isn't calculated. Correlations that make electrons heavier are left out.", "These are the figures of the magnetic order that is given, and can change much with that order.", "The remaining notes are on the crystal's structure and ground state.", "r²SCAN puts the magnetic metals Cr, Fe and Co too low in energy beside many of their compounds, so one that has been made can seem unstable, most of all where that element is among its competing phases.", "r²SCAN can give a metal moments that are too large, or that the real one lacks, and can choose the wrong order."], "caution": "The crystal's structure or ground state is in some doubt; see the notes after the results.", "structure": {"cell": {"a": 2.91, "c": 12.779}, "sites": [["V", "1a", 0, 0, 0], ["V", "1a", 0, 0, 0.3288], ["V", "1b", "1/3", "2/3", 0.5013], ["Cr", "1b", "1/3", "2/3", 0.8296], ["Ga", "1a", 0, 0, 0.6664], ["Ga", "1b", "1/3", "2/3", 0.1642], ["C", "1c", "2/3", "1/3", 0.4152], ["C", "1c", "2/3", "1/3", 0.9133]], "relaxed_in": "r²SCAN", "starting_structure": "a calculated one from the Open Quantum Materials Database"}, "values": {"plasma_frequency_eV": 1.95, "rms_fermi_velocity_1e5_m_per_s": 1.73, "resistivity_times_mean_free_path_1e-16_ohm_m2": 25.1, "lowest_plasma_frequency_eV": 1.17, "highest_plasma_frequency_eV": 2.23, "resistivity_times_mean_free_path_along_best_axis_1e-16_ohm_m2": 19.7, "resistivity_times_mean_free_path_along_worst_axis_1e-16_ohm_m2": 55.6}, "ground_state": {"method": "r²SCAN", "program": "dft", "energy_above_hull_meV_per_atom": 27, "magnetic_order": "antiferromagnetic"}, "notes_on_the_results": {"notes": ["The plasma frequency is 2.23 eV in the ab plane and 1.17 along c, with a root mean square of 1.95. On their own k-mesh, these sums have 0.57 states per eV and atom at the Fermi level.", "The resistivity times λ is 19.7 × 10⁻¹⁶ Ω m² in the ab plane and 55.6 along c, with a harmonic mean of 25.1.", "The remaining notes are on the crystal's structure and ground state.", "A non-collinear magnetic order, of which none was calculated, is likely to be lower.", "In its magnetic order, a distortion shifts atoms by up to 0.01 Å, which is averaged out in the structure that is given."]}, "run_times": {"this_property": ["r²SCAN single point with band energies, 13 runs (32 atoms, 400 k-points, spin-polarised): from 4.0 min (bands at 106 k-points) to 8.3 min (bands at 391 k-points) on 16 vCPUs (AMD EPYC), summing to 87 min.", "BoltzTraP2, band interpolation and Boltzmann transport, 4 runs (32 atoms, 26 bands): from 8 s (106 irreducible k-points) to 37 s (2,224 irreducible k-points) on 4 vCPUs (AMD EPYC), summing to 65 s.", "Together these used 23 vCPU-hours."]}}